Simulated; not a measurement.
{"formula": "AgGaSiS4", "space_group": "I-4", "property": "point defect", "of": {"defect": "Al on Si's site"}, "method": {"name": "HSE06 supercell at one k-point, with the atoms held where r²SCAN left them after a search in PBEsol, and corrected for its size", "program": "VASP 6.6.1, with our DFT code for the band gap and the permittivities, and pydefect 0.10.1 for the correction", "known_error": "Only two deep acceptors' levels were checked, which were 0.06 and 0.13 eV deeper than measured; it binds localised holes less deeply than our study in r²SCAN, by up to 2 eV in the widest gaps."}, "notes": ["Charges from +3 to −1 were calculated, in a supercell of 56 atoms whose images lie 11.5 Å apart. There, at one mean-value k-point, away from Γ, VASP relaxed 18 defect structures with PBEsol, and then, with r²SCAN, the best at each charge that the defect held. A relaxation stops, often at its first step in the second functional, once it is predicted to gain under 4 meV more in the first or 8 meV in the second, and that gain is counted. One that runs out of steps may have up to 50 meV left. The size correction (after Kumagai and Oba) uses a static permittivity of 8.1 to 8.2 by axis.", "This Al has no valence electron left to give once the defect's charge is −1, so at +1 the further holes are on the host's atoms. Only the nearest neighbours are listed, so longer bonds may be left out.", "The remaining notes are on the crystal's structure and ground state.", "r²SCAN puts Cu's and Ag's filled d levels too high, so such a compound's gap is typically 0.6 to 1.1 eV too narrow, and can close."], "caution": "Some of these results are doubtful; see the notes after them.", "values": {"host_band_gap_eV": 3.56, "stable_charges": [1, 0, -1], "further_charges_may_be_stable": true, "transition_levels": [{"charges": "+1/0", "above_valence_band_eV": 0.0, "below_conduction_band_eV": 3.56}, {"charges": "0/-1", "above_valence_band_eV": 0.4, "below_conduction_band_eV": 3.16}]}, "structure": {"cell": {"a": 5.735, "c": 9.425}, "sites": [["Ag", "2a", 0, 0, 0], ["Ga", "2b", 0, 0, 0.5], ["Si", "2c", 0, 0.5, 0.25], ["S", "8g", 0.2093, 0.253, 0.3617]], "relaxed_in": "r²SCAN", "starting_structure": "a calculated one from the Alexandria database"}, "ground_state": {"method": "r²SCAN", "program": "our DFT code", "energy_above_hull_meV_per_atom": 0, "magnetic_order": "none"}, "notes_on_the_results": {"notes": ["VASP then ran HSE06 on four of the defect's structures and on the perfect cell, with the atoms held. Those are the states that were stable in r²SCAN or might become so, and the hybrid hasn't tested any other charge. The valence-band top is the perfect cell's highest level, moved by r²SCAN's step from its k-point to the true top, and the gap of 3.6 eV is HSE06's by our DFT code.", "As the Fermi level rises through the gap, the defect's charge goes from +1 to 0, then −1. (+1/0) lies 0.00 eV above the valence-band top and 3.56 eV below the conduction-band bottom. (0/−1) lies 0.40 eV above the valence-band top and 3.16 eV below the conduction-band bottom.", "Counting from the valence-band top, the study from r²SCAN's energies, in the same gap, has (0/−1) at 0.66 eV. That study's energy at a charge of 0 isn't plain r²SCAN's, whose self-interaction tends to spread a carrier. The trapped hole's energy is taken from its orbital, as calculated in the same structure without that carrier.", "At a charge of −1, it has 4 S at 2.24 Å, where Si had 4 S at 2.13 Å. At a charge of 0, with one unpaired electron and 62% of the atoms' spin on one Ag and two S, it has 4 S at 2.23 to 2.31 Å, where Si had 4 S at 2.13 Å. At a charge of +1, it has 4 S at 2.17 to 2.35 Å, where Si had 4 S at 2.13 Å, and lies 0.5 Å off the site, and one S atom has moved 1.0 Å off its site, and two S have formed a bond of 2.15 Å.", "With self-interaction taken out, the study in r²SCAN traps a hole 0.66 eV from the valence-band top, at a charge of 0. Methods can differ by half an eV or more on such a carrier, even on one structure.", "No starting structure put a second hole into the first one's distortion, so a state with two may lie lower than any here, which would deepen its level or add one.", "The level (+1/0) lies so near the valence-band top that the charge +1 may not be stable. HSE06 often makes so wide a gap too narrow, by a few tenths of an eV or, in the widest, by over 2 eV, so levels may lie further from one edge or both than is given, and one just inside the true gap may be missed."]}, "run_times": {"this_property": ["Our DFT code, r²SCAN single point (7 atoms, 4×4×4 k-mesh): 6 s on 4 vCPUs (AMD EPYC).", "Our DFT code, HSE06 single point with band energies (7 atoms, 4×4×4 k-mesh, bands at 3 k-points): 27 s on 16 vCPUs (AMD EPYC).", "Our DFT code, r²SCAN single point with band energies (7 atoms, 5×5×5 k-mesh, bands at 4 k-points): 7 s on 4 vCPUs (AMD EPYC).", "Our DFT code, r²SCAN DFPT Γ-point phonons, permittivity and Born charges with their ground state (7 atoms, 4×4×4 k-mesh, further k-points of its own for the field's response): 15 s on 16 vCPUs (AMD EPYC).", "pydefect, finite-size charge corrections, 26 runs: 2 to 3 s each on 4 vCPUs (Intel Xeon), summing to 54 s.", "Its runs, timed or not, include those on the perfect crystal, and the semilocal search for the defect's structures."]}}